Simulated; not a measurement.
{"formula": "Ca2OsIO6", "space_group": "C2/m", "property": "Mössbauer parameters", "of": {"nucleus": "189Os"}, "method": {"name": "r²SCAN", "program": "dft", "known_error": "These runs use the DFT code's usual PAW data, as the ground state did."}, "notes": ["The parameters are for atoms at rest. Velocities are for the γ ray of 36.2 keV. The coupling is eQVzz, for the ground level's tabulated quadrupole moment Q of +860 mb (Stone, IAEA, INDC(NDS)-0833, 2021).", "The hyperfine field rests on the calculated magnetic order, leaves out its orbital and dipolar parts, which can be as large, and isn't given as a value. It has hardly been tested at this nucleus, and may be several times off.", "The isomer shift is against a source of ¹⁸⁹Ir, from the density at the nucleus by a straight line that is fitted to the measured shifts of 5 sites. So few sites, none of them in an alloy, make the known error itself unsure, and three of them are complex ions, which we calculated in salts of our own choice. We haven't compared this nucleus's calculated couplings with measured ones.", "Spin–orbit coupling is left out, which can move the gradients at and beside Os and I. In our tests it moved some heavy elements' by next to nothing, and Bi's in Bi₂Se₃ by over half.", "The gradients are those of the magnetic state, whose order, uneven filling of the orbitals or slight distortion can give a site a gradient or an asymmetry that the structure's symmetry forbids.", "The gradient at Os depends on how its open d shell is filled, which spin–orbit coupling, left out here, can change. In our tests on four salts of Fe with nearly degenerate d orbitals, the splittings were mostly 1.6 to 3 times too large.", "The remaining notes are on the crystal's structure and ground state.", "The magnetic orders were compared without spin–orbit coupling, which is strong on Os, and can change which is lowest.", "r²SCAN can choose the wrong magnetic order, or give one to a crystal that really has none."], "caution": "The crystal's structure or ground state is in some doubt; see the notes after the results.", "structure": {"cell": {"a": 7.173, "b": 8.837, "c": 5.359, "beta": 119.28}, "sites": [["Ca", "4g", 0, 0.2229, 0], ["Os", "2c", 0, 0, 0.5], ["I", "2d", 0, 0.5, 0.5], ["O", "4i", 0.1565, 0, 0.2896], ["O", "8j", 0.1778, 0.1493, 0.7437]], "relaxed_in": "r²SCAN", "starting_structure": "a calculated one from the Open Quantum Materials Database"}, "values": {"sites": {"Os": {"isomer_shift_mm_per_s": -1.72, "quadrupole_coupling_mm_per_s": -23.05, "Vzz_1e21_V_per_m2": -32.4, "asymmetry": 0.21, "Vzz_axis": "at 45° to its shortest bond (to O)", "contact_hyperfine_field_T": null}}}, "ground_state": {"method": "r²SCAN", "program": "dft", "energy_above_hull_meV_per_atom": 36, "magnetic_order": "antiferromagnetic"}, "notes_on_the_results": {"notes": ["At Os the calculation gives a contact hyperfine field of size 29.6 T.", "By Löwdin's projections in the DFT code, Os's d orbitals hold 5.50 electrons, and dxy + dx²−y² − (dxz + dyz)/2 − dz² is −0.17, with z along the axis of Vzz. These counts move charge from anions to cations, so they compare only between sites with like neighbours, and to about 0.03 electron. A positive imbalance makes Vzz more positive, but uneven p orbitals, which aren't counted, often outweigh it.", "The remaining notes are on the crystal's structure and ground state.", "The crystal's relaxation began in space group P-1 with 10 atoms in the primitive cell, and ended within 0.03 Å of the higher symmetry of space group C2/m.", "Without a U, the gap in r²SCAN of a compound with moments on an open d shell can be several times too narrow."]}, "run_times": {"this_property": ["r²SCAN single point with electric field gradients (20 atoms, 384 k-points, spin-polarised): 1.9 min on 16 vCPUs (Intel Xeon).", "r²SCAN single point (20 atoms, 384 k-points, spin-polarised): 3.8 min on 16 vCPUs (Intel Xeon).", "Together these used 90 vCPU-minutes."]}}